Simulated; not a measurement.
{"formula": "Y3Pt4Sn4", "space_group": "Immm", "property": "relaxed structure and formation energy", "method": {"name": "r²SCAN", "program": "our DFT code", "known_error": "On alloys and other crystals with few anions or none in our tests, it missed measured formation enthalpies by 0.05 eV per atom and volumes by 1.5% on average. Its competing phases and elements may have used any of our builds. Put on one zero, their energies agreed within 0.13 meV per atom in nine of ten, but about one magnetic run in fifty ended in another state."}, "notes": ["The values with spin–orbit coupling rest on a further run, with no atom moved. All the others leave it out. In our tests on six compounds, our DFT code and VASP differed by 0.01 eV per atom on average in the coupling's effect on the formation energy.", "The hull is built from a list of measured and predicted phases of these elements, in the same method. Most of those were relaxed by a learned potential and then loosely by DFT, which in a few left the potential's cell as it was.", "In our tests the cohesive energies of 22 transition metals missed by 0.4 eV per atom on average, and a compound carries its elements' errors in proportion.", "The states at the Fermi level are averaged over about 0.1 eV.", "A label such as Y1 counts that element's sites, in the structure's order.", "The formation energy is relative to hcp Y (ferromagnetic in r²SCAN, unlike the real metal; the moments lower that metal by about 40 meV per Y atom), fcc Pt and grey Sn.", "Our list of phases has no other structure of this formula, so none was compared.", "r²SCAN puts grey tin, the reference for Sn, about 0.1 eV per atom too far below white tin, the metal (against the real difference in Mehl et al., arXiv:2010.07168). So a metal's formation energy can be about 0.1 eV too high for each Sn atom, as our fit to measured intermetallics also finds, with a wide scatter. That changes its energy above the hull only where elemental Sn is a competing phase."], "caution": "Some of these results are doubtful; see the notes after them.", "structure": {"cell": {"a": 3.775, "b": 4.708, "c": 27.228}, "sites": [["Y", "2a", 0, 0, 0], ["Y", "4j", 0.5, 0, 0.353], ["Pt", "4i", 0, 0, 0.2647], ["Pt", "4j", 0.5, 0, 0.0942], ["Sn", "4i", 0, 0, 0.4482], ["Sn", "4j", 0.5, 0, 0.191]], "relaxed_in": "r²SCAN", "before_relaxation": {"source": "a guess, made by putting other elements into a known structure and scaling its cell", "space_group": "Immm", "cell": {"a": 4.278, "b": 4.433, "c": 26.305}, "sites": [["Y", "2a", 0, 0, 0], ["Y", "4j", 0.5, 0, 0.3548], ["Pt", "4i", 0, 0, 0.2468], ["Pt", "4j", 0.5, 0, 0.0958], ["Sn", "4i", 0, 0, 0.4522], ["Sn", "4j", 0.5, 0, 0.1918]]}}, "values": {"formation_energy_eV_per_atom": -0.903, "energy_above_hull_meV_per_atom": 175, "cohesive_energy_eV_per_atom": 5.28, "band_gap_eV": 0.0, "states_at_fermi_level_per_eV_per_atom": 0.4, "unenhanced_sommerfeld_coefficient_mJ_per_K2_per_mol_of_atoms": 0.94, "density_g_per_cm3": 10.45, "volume_Å3_per_atom": 21.99, "magnetic_order": "none", "formation_energy_with_spin_orbit_eV_per_atom": -0.879, "band_gap_with_spin_orbit_eV": 0.0, "states_at_fermi_level_with_spin_orbit_per_eV_per_atom": 0.41, "dimensions_of_bonding": 3, "is_polar": false, "nearest_neighbours_Å": {"Pt–Sn": 2.62, "Y–Pt": 3.06}, "neighbours": {"Y1": "4 Pt at 3.18 Å, 8 Sn at 3.33 Å and 2 Y at 3.77 Å", "Y2": "6 Pt (2 at 3.06 and 4 at 3.34 Å) and 6 Sn (2 at 3.21 and 4 at 3.25 Å)", "Pt1": "4 Sn (2 at 2.64 and 2 at 2.75 Å), 2 Y at 3.06 Å and 4 Pt at 3.12 Å", "Pt2": "3 Sn (2 at 2.62 and 1 at 2.64 Å) and 6 Y (2 at 3.18 and 4 at 3.34 Å)", "Sn1": "2 Pt at 2.62 Å, 1 Sn at 2.82 Å and 6 Y (2 at 3.21 and 4 at 3.33 Å)", "Sn2": "5 Pt (3 at 2.64 and 2 at 2.75 Å) and 4 Y at 3.25 Å"}, "lowest_mixture_of_other_formulas": [{"formula": "YPtSn", "space_group": "P-62m", "share_of_atoms": 0.818, "formation_energy_eV_per_atom": -1.183, "structure_is_by_analogy": true}, {"formula": "PtSn", "space_group": "P6_3/mmc", "share_of_atoms": 0.182, "formation_energy_eV_per_atom": -0.607, "structure_is_from": "the Materials Project"}], "energy_above_that_mixture_meV_per_atom": 175}, "notes_on_the_results": {"notes": ["DFT reaches this structure both by itself and after a learned potential has taken the relaxation's first steps. No distortion of lower symmetry was looked for, except any that an order of spins or orbitals brings, so the crystal may be unstable against one.", "The crystal's relaxation moved far from the starting structure.", "No lower state came from starting with parallel or opposed spins."]}, "run_times": {"relaxation_and_ground_state": ["The learned potential PET-MAD, first guess at the structure, which DFT may not use (11 atoms): 14 s on 4 vCPUs (Intel Xeon).", "Our DFT code, r²SCAN single point, 9 runs (11 atoms): from 11 s (144 k-points, light settings) to 30 s (392 k-points) on 4 vCPUs (Intel Xeon), summing to 3.1 min.", "Our DFT code, r²SCAN single point, 4 runs (22 atoms, spin-polarised, light settings): from 9 s (72 k-points) to 33 s (100 k-points) on 16 vCPUs, summing to 1.7 min.", "Our DFT code, r²SCAN relaxation (11 atoms, 160 k-points, 6 steps): 22 s on 16 vCPUs (Intel Xeon).", "Our DFT code, r²SCAN relaxation, 2 runs (11 atoms, 80 k-points): 13 s (2 steps) and 27 s (8 steps) on 4 vCPUs (Intel Xeon).", "Our DFT code, r²SCAN single point with band energies (11 atoms, 336 k-points, bands at 171 k-points): 8 s on 16 vCPUs (AMD EPYC).", "Our DFT code, r²SCAN single point with density of states (11 atoms, 120 k-points, 960-point k-mesh for the density of states): 12 s on 16 vCPUs (Intel Xeon).", "Our DFT code, r²SCAN+SOC single point with density of states (11 atoms, 120 k-points, 960-point k-mesh for the density of states): 45 s on 16 vCPUs (Intel Xeon).", "Together these used 67 vCPU-minutes."]}}